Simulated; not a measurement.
{"formula": "KPuO2(CO3)", "space_group": "P6_3/mmc", "property": "magnetic ordering temperature, exchange couplings and magnons", "method": {"name": "r²SCAN+U (U = 1 eV on Pu) fit to collinear orders' energies, with a classical Monte Carlo", "program": "The DFT code and UppASD 6.0.2", "known_error": "Our tests had too few crystals with such spins to give its error."}, "notes": ["These values belong to the calculated collinear order, which may well not be the real one, and another order would have others.", "The couplings are from the energies of collinear orders, with the relaxed crystal held. 10 runs were made, in cells of up to 32 atoms. The k-meshes have 24 to 75 points.", "The Curie–Weiss temperature is much rougher than an ordering temperature, and can have the wrong sign where couplings compete.", "With the same couplings, quantum spins S would have mean-field and Curie–Weiss temperatures (S + 1)/S times as large as these classical ones.", "With a U the couplings and magnons may still be too strong. Classical spins order too low, which can hide that in the temperature.", "The remaining notes are on the crystal's structure and ground state.", "With spin–orbit coupling a gap in r²SCAN+U is usually too narrow, so it needn't be nearer the real one than the gap without.", "r²SCAN+U can choose the wrong magnetic order, or give one to a crystal that really has none."], "caution": "Some of these results are doubtful; see the notes after them.", "values": {"neel_temperature_K": null}, "structure": {"cell": {"a": 5.097, "c": 9.929}, "sites": [["K", "2a", 0, 0, 0], ["Pu", "2c", "1/3", "2/3", 0.25], ["C", "2d", "1/3", "2/3", 0.75], ["O", "4f", "1/3", "2/3", 0.069], ["O", "6h", 0.8121, 0.6242, 0.25]], "relaxed_in": "r²SCAN+U (U = 1 eV on Pu)", "starting_structure": "a measured one from the Crystallography Open Database"}, "ground_state": {"method": "r²SCAN+U", "program": "dft", "energy_above_hull_meV_per_atom": 0, "magnetic_order": "antiferromagnetic"}, "notes_on_the_results": {"notes": ["Because of the f moments of Pu, none of the figures below is given as a value.", "They are fitted to E = −Σ J e·e over pairs of unit vectors, so a positive J favours parallel spins. There are 3 couplings, out to 7.7 Å, which take in those of longer bonds. Of the couplings, 1 is too small to tell from none, and taken as none. The fit misses the energies by 0.00 meV per spin, where those energies span 0.96 meV per spin. The spins are Pu 3.0 μB, by the orders' net moments. Spin–orbit coupling is left out, and the functional describes the f moments of Pu badly, so what follows may be far from the truth.", "The chief couplings in meV, each with the first atom's number of such neighbours and how their spins lie: Pu–Pu −0.17 (6 at 5.10 Å, 67% opposed), −0.07 (6 at 5.77 Å, 67% opposed).", "All of one atom's couplings add up to: Pu +0.48 meV. In such a sum each counts as positive where it favours this order. In the model, parallel spins lie 0.96 meV per spin above this order, with the structure held.", "Cooled in UppASD, the model ends in a spiral or canted state, 0.03 meV per spin below this order. That gain is 11.4% of the cooled state's energy. In that state the Pu–Pu pairs at 5.10 Å that are parallel in this order have a mean cosine of −0.31, and the Pu–Pu pairs at 5.10 Å that are opposed in this order have a mean cosine of −0.56.", "In a classical Monte Carlo (UppASD) the cooled state orders at 0.68 K, against 2.1 K in mean field. That state isn't the collinear order that was calculated. In one direction its order has next to no stiffness, since its layers or chains are hardly coupled or since couplings cancel, and a lone layer or chain of such spins never quite orders. So the Monte Carlo's figure is only an estimate: the temperature at which the order spreads across the finite sample that was simulated, or across one of its layers. Whether and where the real crystal orders would depend on its anisotropy and on quantum fluctuations, which are left out. The Curie–Weiss temperature is −5.6 K.", "The remaining notes are on the crystal's structure and ground state.", "The ground state's moments on plutonium are the spins alone, without the orbital moments that spin–orbit coupling brings. The real moments on plutonium, and their order, may be quite different, or they may vanish."]}, "run_times": {"this_property": ["r²SCAN+U single point, 8 runs (spin-polarised): from 22 s (16 atoms, 75 k-points) to 1.8 min (32 atoms, 24 k-points) on 4 vCPUs (AMD EPYC), summing to 7.8 min.", "r²SCAN+U single point, 2 runs (32 atoms, spin-polarised): 20 s (24 k-points) and 22 s (50 k-points) on 16 vCPUs (AMD EPYC).", "UppASD, classical Heisenberg Monte Carlo temperature scan with the model's ground state (4 spins and 24 couplings per cell, supercells of some thousands of spins): 43 s on 16 vCPUs (AMD EPYC).", "Together these used 54 vCPU-minutes."]}}